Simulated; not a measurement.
{"formula": "Mg3AuGa3", "space_group": "C2/m", "property": "Bader charges", "method": {"name": "r²SCAN, with Bader's analysis of the density", "program": "our DFT code", "known_error": "In our tests on over 100 crystals, our DFT code's and VASP's mean charges of an element differed by 0.01 e in the median, and by about 0.3 e at most, in perchlorates, where our DFT code's match a calculation with all the electrons."}, "notes": ["Sites are numbered by element in the order of the structure's list, and are given only where an element's atoms differ by 0.05 e or more.", "A Bader charge is not an oxidation state: in a salt it's usually smaller, and in an alloy it also counts how the atoms share the space.", "Our own script averages the atoms' charges, and gives any maximum of the density on a bond between two like atoms of a non-metal or metalloid to those atoms.", "Electrons between the atoms, as in an electride, count as an atom's unless the density has a maximum there.", "The values leave out spin–orbit coupling."], "structure": {"cell": {"a": 9.852, "b": 3.69, "c": 15.073, "beta": 105}, "sites": [["Mg", "4i", -0.0016, 0, 0.3594], ["Mg", "4i", 0.1195, 0, 0.9266], ["Mg", "4i", 0.2374, 0, 0.2244], ["Au", "4i", 0.2803, 0, 0.634], ["Ga", "4i", 0.3611, 0, 0.4761], ["Ga", "4i", 0.3951, 0, 0.9275], ["Ga", "4i", 0.4892, 0, 0.7845]], "relaxed_in": "r²SCAN", "starting_structure": "a calculated one from the Alexandria database"}, "values": {"mean_charges_e": {"Mg": 1.56, "Au": -1.89, "Ga": -0.93}, "charges_of_unlike_sites_e": {"Ga1": 0.04, "Ga2": -1.45, "Ga3": -1.36}, "mean_basin_volumes_Å3": {"Mg": 6.9, "Au": 31.2, "Ga": 26.8}}, "ground_state": {"method": "r²SCAN", "program": "our DFT code", "energy_above_hull_meV_per_atom": 19, "magnetic_order": "none"}, "run_times": {"this_property": ["Our DFT code, r²SCAN single point with Bader charges (14 atoms, 405 k-points): 20 s on 16 vCPUs (AMD EPYC)."]}}